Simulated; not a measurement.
{"series": "Core levels of the products of the adsorption of MoO2Cl2 on the close-packed faces of bare metals", "what_changes": "the metal", "about": "These values are gathered from the members' own records, and the series may have further members that aren't given here. A pair of members is compared in the methods that have both. The methods disagree on it if two put it in opposite orders, each by more than any stated margin, and it's otherwise too close to tell if one is within that margin. Signs are counted likewise. A percentage is null where the mean size is within the margin. Agreement between methods doesn't show that they're right.", "quantities": [{"quantity": "Mo 3d5/2 binding energy from the Fermi level, in eV", "methods_and_checks": ["Plane-wave PAW DFT in VASP 6.6.1, as the difference of total energies with and without a core hole, corrected on a surface for the hole's periodic images. Each functional takes the same structure, which r²SCAN+rVV10 in our DFT code relaxed, mostly from a learned potential's proposal. Each element's binding energies are tied to one measured line, so the functionals' agreement on their size shows little, and it's their changes between members that test them. The runs have a frozen core, and on our test molecules r²SCAN's 2p shifts of Al, Si, P and S were on average 6 to 7% larger than all-electron PySCF's, by up to 0.6 eV, and some metals' were off by as large a share or more. A small shift whose initial- and final-state parts nearly cancel can be off by a larger one. A member with unlike atoms of an element gives the sort that its note names. Unless the quantity names an element, that atom can be of another element from one member to the next, as the one that binds comes first. Outside metals each face has its own zero, its vacuum level, so a change of binding energy between faces includes that of their potentials, and spectra wouldn't show it as it stands. Members can differ in their site and coverage, and their own records have the known errors."], "members": [{"member": "bare Al(111)", "note": "3d5/2 of Mo in Cl2MoO2, bonded to 2 Cl and 2 O, and to 3 Al of the surface; its sort is unchecked against measurements", "r²SCAN": 227.54, "RPBE": 227.54, "PBEsol": 227.55}, {"member": "bare Co(0001)", "note": "3d5/2 of Mo in ClMoO2, bonded to 2 O and Cl, and to 2 Co of the surface; its own record has a doubt; its sort is unchecked against measurements", "r²SCAN": 229.16, "RPBE": 229.1, "PBEsol": 229.1}, {"member": "bare Ni(111)", "note": "3d5/2 of Mo in ClMoO2, bonded to 2 O and Cl, and to Ni of the surface; its sort is unchecked against measurements", "r²SCAN": 229.42, "RPBE": 229.3, "PBEsol": 229.27}, {"member": "bare Mo(110)", "note": "3d5/2 of Mo in ClMoO2, bonded to 2 O and Cl, and to 3 Mo of the surface; its sort is unchecked against measurements", "r²SCAN": 227.79, "RPBE": 227.77, "PBEsol": 227.79}, {"member": "bare W(110)", "note": "3d5/2 of Mo in ClMoO2, bonded to 2 O and Cl, and to 2 W of the surface; its sort is unchecked against measurements", "r²SCAN": 228.55, "RPBE": 228.45, "PBEsol": 228.43}], "agreement": {"margin": 0.1, "all methods": {"on_each_member's_sign": {"agree": 5, "disagree": 0}, "on_each_pair's_order": {"agree": 10, "disagree": 0}}, "RPBE against r²SCAN": {"on_each_member's_sign": {"agree": 5, "disagree": 0}, "on_each_pair's_order": {"agree": 10, "disagree": 0}, "mean_difference": -0.06, "mean_absolute_difference_as_percent_of_the_mean_size": 0.0, "mean_absolute_difference_in_changes_between_members_as_percent_of_their_mean_size": 6.2}, "PBEsol against r²SCAN": {"on_each_member's_sign": {"agree": 5, "disagree": 0}, "on_each_pair's_order": {"agree": 10, "disagree": 0}, "mean_difference": -0.064, "mean_absolute_difference_as_percent_of_the_mean_size": 0.0, "mean_absolute_difference_in_changes_between_members_as_percent_of_their_mean_size": 8.6}}}, {"quantity": "shift from free MoO2Cl2's Mo bonded to 2 O and 2 Cl, in eV", "methods_and_checks": ["Plane-wave PAW DFT in VASP 6.6.1, as the difference of total energies with and without a core hole, corrected on a surface for the hole's periodic images. Each functional takes the same structure, which r²SCAN+rVV10 in our DFT code relaxed, mostly from a learned potential's proposal. Each element's binding energies are tied to one measured line, so the functionals' agreement on their size shows little, and it's their changes between members that test them. The runs have a frozen core, and on our test molecules r²SCAN's 2p shifts of Al, Si, P and S were on average 6 to 7% larger than all-electron PySCF's, by up to 0.6 eV, and some metals' were off by as large a share or more. A small shift whose initial- and final-state parts nearly cancel can be off by a larger one. A member with unlike atoms of an element gives the sort that its note names. Unless the quantity names an element, that atom can be of another element from one member to the next, as the one that binds comes first. Outside metals each face has its own zero, its vacuum level, so a change of binding energy between faces includes that of their potentials, and spectra wouldn't show it as it stands. Members can differ in their site and coverage, and their own records have the known errors."], "members": [{"member": "bare Al(111)", "note": "3d5/2 of Mo in Cl2MoO2, bonded to 2 Cl and 2 O, and to 3 Al of the surface; counted from free MoO2Cl2's Mo bonded to 2 O and 2 Cl; its sort is unchecked against measurements", "r²SCAN": -8.01, "RPBE": -7.65, "PBEsol": -7.49}, {"member": "bare Co(0001)", "note": "3d5/2 of Mo in ClMoO2, bonded to 2 O and Cl, and to 2 Co of the surface; counted from free MoO2Cl2's Mo bonded to 2 O and 2 Cl; its own record has a doubt; its sort is unchecked against measurements", "r²SCAN": -5.44, "RPBE": -5.27, "PBEsol": -4.94}, {"member": "bare Ni(111)", "note": "3d5/2 of Mo in ClMoO2, bonded to 2 O and Cl, and to Ni of the surface; counted from free MoO2Cl2's Mo bonded to 2 O and 2 Cl; its sort is unchecked against measurements", "r²SCAN": -5.26, "RPBE": -4.95, "PBEsol": -4.55}, {"member": "bare Mo(110)", "note": "3d5/2 of Mo in ClMoO2, bonded to 2 O and Cl, and to 3 Mo of the surface; counted from free MoO2Cl2's Mo bonded to 2 O and 2 Cl; its sort is unchecked against measurements", "r²SCAN": -7.19, "RPBE": -6.94, "PBEsol": -6.62}, {"member": "bare W(110)", "note": "3d5/2 of Mo in ClMoO2, bonded to 2 O and Cl, and to 2 W of the surface; counted from free MoO2Cl2's Mo bonded to 2 O and 2 Cl; its sort is unchecked against measurements", "r²SCAN": -6.14, "RPBE": -6.02, "PBEsol": -5.79}], "agreement": {"margin": 0.1, "all methods": {"on_each_member's_sign": {"agree": 5, "disagree": 0}, "on_each_pair's_order": {"agree": 10, "disagree": 0}}, "RPBE against r²SCAN": {"on_each_member's_sign": {"agree": 5, "disagree": 0}, "on_each_pair's_order": {"agree": 10, "disagree": 0}, "mean_difference": 0.242, "mean_absolute_difference_as_percent_of_the_mean_size": 3.8, "mean_absolute_difference_in_changes_between_members_as_percent_of_their_mean_size": 8.6}, "PBEsol against r²SCAN": {"on_each_member's_sign": {"agree": 5, "disagree": 0}, "on_each_pair's_order": {"agree": 10, "disagree": 0}, "mean_difference": 0.53, "mean_absolute_difference_as_percent_of_the_mean_size": 8.3, "mean_absolute_difference_in_changes_between_members_as_percent_of_their_mean_size": 10.9}}}, {"quantity": "Cl 2p3/2 binding energy from the Fermi level, in eV", "methods_and_checks": ["Plane-wave PAW DFT in VASP 6.6.1, as the difference of total energies with and without a core hole, corrected on a surface for the hole's periodic images. Each functional takes the same structure, which r²SCAN+rVV10 in our DFT code relaxed, mostly from a learned potential's proposal. Each element's binding energies are tied to one measured line, so the functionals' agreement on their size shows little, and it's their changes between members that test them. The runs have a frozen core, and on our test molecules r²SCAN's 2p shifts of Al, Si, P and S were on average 6 to 7% larger than all-electron PySCF's, by up to 0.6 eV, and some metals' were off by as large a share or more. A small shift whose initial- and final-state parts nearly cancel can be off by a larger one. A member with unlike atoms of an element gives the sort that its note names. Unless the quantity names an element, that atom can be of another element from one member to the next, as the one that binds comes first. Outside metals each face has its own zero, its vacuum level, so a change of binding energy between faces includes that of their potentials, and spectra wouldn't show it as it stands. Members can differ in their site and coverage, and their own records have the known errors."], "members": [{"member": "bare Al(111)", "note": "2p3/2 of Cl in Cl2MoO2, bonded to Mo, and to Al of the surface; its sort is unchecked against measurements", "r²SCAN": 198.85, "RPBE": 198.86, "PBEsol": 198.88}, {"member": "bare Co(0001)", "note": "2p3/2 of Cl, bonded to 3 Co of the surface; its sort is unchecked against measurements", "r²SCAN": 198.57, "RPBE": 198.63, "PBEsol": 198.66}, {"member": "bare Ni(111)", "note": "2p3/2 of Cl, bonded to 3 Ni of the surface; its sort is unchecked against measurements", "r²SCAN": 198.61, "RPBE": 198.6, "PBEsol": 198.61}, {"member": "bare Mo(110)", "note": "2p3/2 of Cl, bonded to 3 Mo of the surface; its sort is unchecked against measurements", "r²SCAN": 199.33, "RPBE": 199.36, "PBEsol": 199.41}, {"member": "bare W(110)", "note": "2p3/2 of Cl, bonded to 3 W of the surface; its sort is unchecked against measurements", "r²SCAN": 199.55, "RPBE": 199.57, "PBEsol": 199.61}], "agreement": {"margin": 0.1, "all methods": {"on_each_member's_sign": {"agree": 5, "disagree": 0}, "on_each_pair's_order": {"agree": 9, "disagree": 0, "too_close_to_tell": 1}}, "RPBE against r²SCAN": {"on_each_member's_sign": {"agree": 5, "disagree": 0}, "on_each_pair's_order": {"agree": 9, "disagree": 0, "too_close_to_tell": 1}, "mean_difference": 0.022, "mean_absolute_difference_as_percent_of_the_mean_size": 0.0, "mean_absolute_difference_in_changes_between_members_as_percent_of_their_mean_size": 6.0}, "PBEsol against r²SCAN": {"on_each_member's_sign": {"agree": 5, "disagree": 0}, "on_each_pair's_order": {"agree": 9, "disagree": 0, "too_close_to_tell": 1}, "mean_difference": 0.052, "mean_absolute_difference_as_percent_of_the_mean_size": 0.0, "mean_absolute_difference_in_changes_between_members_as_percent_of_their_mean_size": 8.6}}}, {"quantity": "shift from free MoO2Cl2's Cl bonded to Mo, in eV", "methods_and_checks": ["Plane-wave PAW DFT in VASP 6.6.1, as the difference of total energies with and without a core hole, corrected on a surface for the hole's periodic images. Each functional takes the same structure, which r²SCAN+rVV10 in our DFT code relaxed, mostly from a learned potential's proposal. Each element's binding energies are tied to one measured line, so the functionals' agreement on their size shows little, and it's their changes between members that test them. The runs have a frozen core, and on our test molecules r²SCAN's 2p shifts of Al, Si, P and S were on average 6 to 7% larger than all-electron PySCF's, by up to 0.6 eV, and some metals' were off by as large a share or more. A small shift whose initial- and final-state parts nearly cancel can be off by a larger one. A member with unlike atoms of an element gives the sort that its note names. Unless the quantity names an element, that atom can be of another element from one member to the next, as the one that binds comes first. Outside metals each face has its own zero, its vacuum level, so a change of binding energy between faces includes that of their potentials, and spectra wouldn't show it as it stands. Members can differ in their site and coverage, and their own records have the known errors."], "members": [{"member": "bare Al(111)", "note": "2p3/2 of Cl in Cl2MoO2, bonded to Mo, and to Al of the surface; counted from free MoO2Cl2's Cl bonded to Mo; its sort is unchecked against measurements", "r²SCAN": -3.62, "RPBE": -3.6, "PBEsol": -3.59}, {"member": "bare Co(0001)", "note": "2p3/2 of Cl, bonded to 3 Co of the surface; counted from free MoO2Cl2's Cl bonded to Mo; its sort is unchecked against measurements", "r²SCAN": -2.96, "RPBE": -3.01, "PBEsol": -2.81}, {"member": "bare Ni(111)", "note": "2p3/2 of Cl, bonded to 3 Ni of the surface; counted from free MoO2Cl2's Cl bonded to Mo; its sort is unchecked against measurements", "r²SCAN": -3.0, "RPBE": -2.92, "PBEsol": -2.64}, {"member": "bare Mo(110)", "note": "2p3/2 of Cl, bonded to 3 Mo of the surface; counted from free MoO2Cl2's Cl bonded to Mo; its sort is unchecked against measurements", "r²SCAN": -2.58, "RPBE": -2.62, "PBEsol": -2.42}, {"member": "bare W(110)", "note": "2p3/2 of Cl, bonded to 3 W of the surface; counted from free MoO2Cl2's Cl bonded to Mo; its sort is unchecked against measurements", "r²SCAN": -2.08, "RPBE": -2.17, "PBEsol": -2.04}], "agreement": {"margin": 0.1, "all methods": {"on_each_member's_sign": {"agree": 5, "disagree": 0}, "on_each_pair's_order": {"agree": 9, "disagree": 0, "too_close_to_tell": 1}}, "RPBE against r²SCAN": {"on_each_member's_sign": {"agree": 5, "disagree": 0}, "on_each_pair's_order": {"agree": 9, "disagree": 0, "too_close_to_tell": 1}, "mean_difference": -0.016, "mean_absolute_difference_as_percent_of_the_mean_size": 2.0, "mean_absolute_difference_in_changes_between_members_as_percent_of_their_mean_size": 11.7}, "PBEsol against r²SCAN": {"on_each_member's_sign": {"agree": 5, "disagree": 0}, "on_each_pair's_order": {"agree": 9, "disagree": 0, "too_close_to_tell": 1}, "mean_difference": 0.148, "mean_absolute_difference_as_percent_of_the_mean_size": 5.2, "mean_absolute_difference_in_changes_between_members_as_percent_of_their_mean_size": 22.3}}}, {"quantity": "O 1s binding energy from the Fermi level, in eV", "methods_and_checks": ["Plane-wave PAW DFT in VASP 6.6.1, as the difference of total energies with and without a core hole, corrected on a surface for the hole's periodic images. Each functional takes the same structure, which r²SCAN+rVV10 in our DFT code relaxed, mostly from a learned potential's proposal. Each element's binding energies are tied to one measured line, so the functionals' agreement on their size shows little, and it's their changes between members that test them. The runs have a frozen core, and on our test molecules r²SCAN's 2p shifts of Al, Si, P and S were on average 6 to 7% larger than all-electron PySCF's, by up to 0.6 eV, and some metals' were off by as large a share or more. A small shift whose initial- and final-state parts nearly cancel can be off by a larger one. A member with unlike atoms of an element gives the sort that its note names. Unless the quantity names an element, that atom can be of another element from one member to the next, as the one that binds comes first. Outside metals each face has its own zero, its vacuum level, so a change of binding energy between faces includes that of their potentials, and spectra wouldn't show it as it stands. Members can differ in their site and coverage, and their own records have the known errors."], "members": [{"member": "bare Al(111)", "note": "1s of O in Cl2MoO2, bonded to Mo, and to 3 Al of the surface; its sort is unchecked against measurements", "r²SCAN": 531.18, "RPBE": 531.13, "PBEsol": 531.36}, {"member": "bare Co(0001)", "note": "1s of O in ClMoO2, bonded to Mo, and to 3 Co of the surface; its sort is unchecked against measurements", "r²SCAN": 530.43, "RPBE": 530.55, "PBEsol": 530.77}, {"member": "bare Ni(111)", "note": "1s of O in ClMoO2, bonded to Mo, and to 2 Ni of the surface; its sort is unchecked against measurements", "r²SCAN": 530.26, "RPBE": 530.32, "PBEsol": 530.5}, {"member": "bare Mo(110)", "note": "1s of O in ClMoO2, bonded to Mo, and to 3 Mo of the surface; its sort is unchecked against measurements", "r²SCAN": 530.48, "RPBE": 530.59, "PBEsol": 530.83}, {"member": "bare W(110)", "note": "1s of O in ClMoO2, bonded to Mo, and to W of the surface; its sort is unchecked against measurements", "r²SCAN": 529.97, "RPBE": 530.04, "PBEsol": 530.23}], "agreement": {"margin": 0.1, "all methods": {"on_each_member's_sign": {"agree": 5, "disagree": 0}, "on_each_pair's_order": {"agree": 9, "disagree": 0, "too_close_to_tell": 1}}, "RPBE against r²SCAN": {"on_each_member's_sign": {"agree": 5, "disagree": 0}, "on_each_pair's_order": {"agree": 9, "disagree": 0, "too_close_to_tell": 1}, "mean_difference": 0.062, "mean_absolute_difference_as_percent_of_the_mean_size": 0.0, "mean_absolute_difference_in_changes_between_members_as_percent_of_their_mean_size": 14.8}, "PBEsol against r²SCAN": {"on_each_member's_sign": {"agree": 5, "disagree": 0}, "on_each_pair's_order": {"agree": 9, "disagree": 0, "too_close_to_tell": 1}, "mean_difference": 0.274, "mean_absolute_difference_as_percent_of_the_mean_size": 0.1, "mean_absolute_difference_in_changes_between_members_as_percent_of_their_mean_size": 16.7}}}, {"quantity": "shift from free MoO2Cl2's O bonded to Mo, in eV", "methods_and_checks": ["Plane-wave PAW DFT in VASP 6.6.1, as the difference of total energies with and without a core hole, corrected on a surface for the hole's periodic images. Each functional takes the same structure, which r²SCAN+rVV10 in our DFT code relaxed, mostly from a learned potential's proposal. Each element's binding energies are tied to one measured line, so the functionals' agreement on their size shows little, and it's their changes between members that test them. The runs have a frozen core, and on our test molecules r²SCAN's 2p shifts of Al, Si, P and S were on average 6 to 7% larger than all-electron PySCF's, by up to 0.6 eV, and some metals' were off by as large a share or more. A small shift whose initial- and final-state parts nearly cancel can be off by a larger one. A member with unlike atoms of an element gives the sort that its note names. Unless the quantity names an element, that atom can be of another element from one member to the next, as the one that binds comes first. Outside metals each face has its own zero, its vacuum level, so a change of binding energy between faces includes that of their potentials, and spectra wouldn't show it as it stands. Members can differ in their site and coverage, and their own records have the known errors."], "members": [{"member": "bare Al(111)", "note": "1s of O in Cl2MoO2, bonded to Mo, and to 3 Al of the surface; counted from free MoO2Cl2's O bonded to Mo; its sort is unchecked against measurements", "r²SCAN": -3.14, "RPBE": -3.16, "PBEsol": -3.0}, {"member": "bare Co(0001)", "note": "1s of O in ClMoO2, bonded to Mo, and to 3 Co of the surface; counted from free MoO2Cl2's O bonded to Mo; its sort is unchecked against measurements", "r²SCAN": -2.95, "RPBE": -2.92, "PBEsol": -2.59}, {"member": "bare Ni(111)", "note": "1s of O in ClMoO2, bonded to Mo, and to 2 Ni of the surface; counted from free MoO2Cl2's O bonded to Mo; its sort is unchecked against measurements", "r²SCAN": -3.2, "RPBE": -3.02, "PBEsol": -2.65}, {"member": "bare Mo(110)", "note": "1s of O in ClMoO2, bonded to Mo, and to 3 Mo of the surface; counted from free MoO2Cl2's O bonded to Mo; its sort is unchecked against measurements", "r²SCAN": -3.28, "RPBE": -3.22, "PBEsol": -2.89}, {"member": "bare W(110)", "note": "1s of O in ClMoO2, bonded to Mo, and to W of the surface; counted from free MoO2Cl2's O bonded to Mo; its sort is unchecked against measurements", "r²SCAN": -3.51, "RPBE": -3.53, "PBEsol": -3.32}], "agreement": {"margin": 0.1, "all methods": {"on_each_member's_sign": {"agree": 5, "disagree": 0}, "on_each_pair's_order": {"agree": 6, "disagree": 1, "too_close_to_tell": 3}}, "RPBE against r²SCAN": {"on_each_member's_sign": {"agree": 5, "disagree": 0}, "on_each_pair's_order": {"agree": 6, "disagree": 0, "too_close_to_tell": 4}, "mean_difference": 0.046, "mean_absolute_difference_as_percent_of_the_mean_size": 1.9, "mean_absolute_difference_in_changes_between_members_as_percent_of_their_mean_size": 38.1}, "PBEsol against r²SCAN": {"on_each_member's_sign": {"agree": 5, "disagree": 0}, "on_each_pair's_order": {"agree": 6, "disagree": 1, "too_close_to_tell": 3}, "mean_difference": 0.326, "mean_absolute_difference_as_percent_of_the_mean_size": 10.1, "mean_absolute_difference_in_changes_between_members_as_percent_of_their_mean_size": 81.0}}}, {"quantity": "shift from the substrate's own line, of a surface atom that the species has changed, in eV", "methods_and_checks": ["Plane-wave PAW DFT in VASP 6.6.1, as the difference of total energies with and without a core hole, corrected on a surface for the hole's periodic images. Each functional takes the same structure, which r²SCAN+rVV10 in our DFT code relaxed, mostly from a learned potential's proposal. Each element's binding energies are tied to one measured line, so the functionals' agreement on their size shows little, and it's their changes between members that test them. The runs have a frozen core, and on our test molecules r²SCAN's 2p shifts of Al, Si, P and S were on average 6 to 7% larger than all-electron PySCF's, by up to 0.6 eV, and some metals' were off by as large a share or more. A small shift whose initial- and final-state parts nearly cancel can be off by a larger one. A member with unlike atoms of an element gives the sort that its note names. Unless the quantity names an element, that atom can be of another element from one member to the next, as the one that binds comes first. Outside metals each face has its own zero, its vacuum level, so a change of binding energy between faces includes that of their potentials, and spectra wouldn't show it as it stands. Members can differ in their site and coverage, and their own records have the known errors."], "members": [{"member": "bare Al(111)", "note": "2p3/2 of surface Al bonded to 2 Al, and to 2 O and Cl of the species; its sort is unchecked against measurements", "r²SCAN": 1.2, "RPBE": 1.16, "PBEsol": 1.11}, {"member": "bare Co(0001)", "note": "2p3/2 of surface Co bonded to 9 Co, and to O of the species; its own record has a doubt; its sort is unchecked against measurements", "r²SCAN": -0.15, "RPBE": -0.23, "PBEsol": -0.24}, {"member": "bare Ni(111)", "note": "2p3/2 of surface Ni bonded to 9 Ni, and to O of the species; its own record has a doubt; its sort is unchecked against measurements", "r²SCAN": -0.16, "RPBE": -0.17, "PBEsol": -0.17}, {"member": "bare Mo(110)", "note": "3d5/2 of surface Mo bonded to 10 Mo, and to O and Mo of the species; its sort is unchecked against measurements", "r²SCAN": -0.25, "RPBE": -0.25, "PBEsol": -0.26}, {"member": "bare W(110)", "note": "4f7/2 of surface W bonded to 10 W, and to O of the species; its sort is unchecked against measurements", "r²SCAN": 0.1, "RPBE": 0.08, "PBEsol": 0.08}], "agreement": {"margin": 0.1, "all methods": {"on_each_member's_sign": {"agree": 4, "disagree": 0, "too_close_to_tell": 1}, "on_each_pair's_order": {"agree": 7, "disagree": 0, "too_close_to_tell": 3}}, "RPBE against r²SCAN": {"on_each_member's_sign": {"agree": 4, "disagree": 0, "too_close_to_tell": 1}, "on_each_pair's_order": {"agree": 7, "disagree": 0, "too_close_to_tell": 3}, "mean_difference": -0.03, "mean_absolute_difference_as_percent_of_the_mean_size": 8.1, "mean_absolute_difference_in_changes_between_members_as_percent_of_their_mean_size": 6.0}, "PBEsol against r²SCAN": {"on_each_member's_sign": {"agree": 4, "disagree": 0, "too_close_to_tell": 1}, "on_each_pair's_order": {"agree": 7, "disagree": 0, "too_close_to_tell": 3}, "mean_difference": -0.044, "mean_absolute_difference_as_percent_of_the_mean_size": 11.8, "mean_absolute_difference_in_changes_between_members_as_percent_of_their_mean_size": 7.6}}}]}